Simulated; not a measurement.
{"formula": "MgZnSe2", "space_group": "R3m", "property": "point defect", "of": {"defect": "Se vacancy", "site": ["Se", "3a", 0, 0, 0.1279]}, "method": {"name": "DD-RSH-CAM supercell at one k-point, with the atoms held where r²SCAN+rVV10 left them after a search in PBEsol, and corrected for its size", "program": "VASP 6.6.1, with our DFT code for the band gap and the permittivities, and pydefect 0.10.1 for the correction", "known_error": "Seven anion vacancies' levels were 0.2 eV from measured ones on average."}, "notes": ["Charges from +2 to −2 were calculated, in a supercell of 48 atoms whose images lie 10.8 Å apart. There, at one mean-value k-point, away from Γ, VASP relaxed 15 defect structures with PBEsol, and then, with r²SCAN+rVV10, the best at each charge that the defect held. A relaxation stops, often at its first step in the second functional, once it is predicted to gain under 4 meV more in the first or 8 meV in the second, and that gain is counted. One that runs out of steps may have up to 50 meV left. The size correction (after Kumagai and Oba) uses a static permittivity of 7.7 to 8.2 by axis. Of two sites it is on the one that is lowest at a charge of +2, by 0.41 eV in PBEsol. Its other charges were started only there, and on another site its levels may differ.", "Only the nearest neighbours are listed, so longer bonds may be left out.", "The remaining notes are on the crystal's structure and ground state.", "The gap in r²SCAN+rVV10 is typically 20 to 30% too narrow, by our tests."], "caution": "Some of these results are doubtful; see the notes after them.", "values": {"host_band_gap_eV": 3.58, "stable_charges": [2, 0, -1, -2], "transition_levels": [{"charges": "+2/0", "above_valence_band_eV": 2.31, "below_conduction_band_eV": 1.26}, {"charges": "0/-1", "above_valence_band_eV": 3.32, "below_conduction_band_eV": 0.25}, {"charges": "-1/-2", "above_valence_band_eV": 3.53, "below_conduction_band_eV": 0.04}]}, "structure": {"cell": {"a": 4.084, "c": 20.106}, "sites": [["Mg", "3a", 0, 0, 0], ["Zn", "3a", 0, 0, 0.5001], ["Se", "3a", 0, 0, 0.1279], ["Se", "3a", 0, 0, 0.6216]], "relaxed_in": "r²SCAN+rVV10", "starting_structure": "a calculated one from the Alexandria database"}, "ground_state": {"method": "r²SCAN+rVV10", "program": "our DFT code", "energy_above_hull_meV_per_atom": 32, "magnetic_order": "none"}, "notes_on_the_results": {"notes": ["VASP then ran DD-RSH-CAM on six of the defect's structures and on the perfect cell, with the atoms held. Those are the states that were stable in r²SCAN or might become so, and the hybrid hasn't tested any other charge. The valence-band top is the perfect cell's highest level, moved by r²SCAN's step from its k-point to the true top, and the gap of 3.6 eV is DD-RSH-CAM's by our DFT code. DD-RSH-CAM's share of exact exchange falls from 100% at short range to 19% at long range, which is the inverse of the crystal's electronic permittivity, and is half way between at 0.4 Å.", "As the Fermi level rises through the gap, the defect's charge goes from +2 to 0, then −1, then −2. (+2/0) lies 2.31 eV above the valence-band top and 1.26 eV below the conduction-band bottom. It takes more than one electron at once (negative U), and there the charge +1 lies 0.27 eV higher. (0/−1) lies 3.32 eV above the valence-band top and 0.25 eV below the conduction-band bottom. (−1/−2) lies 3.53 eV above the valence-band top and 0.04 eV below the conduction-band bottom.", "Counting from the valence-band top, the study from r²SCAN+rVV10's energies, in HSE06's gap of 2.8 eV, has (+2/0) at 1.72 eV; (0/−2) at 2.64 eV. That puts (+2/0) 1.05 eV and (0/−2) 0.12 eV below HSE06's conduction-band bottom.", "At a charge of +2, its 3 nearest Zn (at first 2.48 Å away) move about 0.65 Å outwards, and its nearest Mg (at first 2.57 Å away) moves about 0.65 Å outwards. At a charge of 0, its 3 nearest Zn (at first 2.48 Å away) move by up to 0.6 Å outwards and 0.7 Å inwards, and its nearest Mg (at first 2.57 Å away) moves about 0.35 Å inwards. At a charge of −1, with one unpaired electron and 51% of the atoms' spin on two Zn, its 3 nearest Zn (at first 2.48 Å away) move by 0.2 to 0.8 Å inwards, and its nearest Mg (at first 2.57 Å away) moves about 0.55 Å inwards. At a charge of −2, one Zn atom nearby moves 1.6 Å towards the site, and then has 2 Zn at 2.43 to 2.59 Å, 1 Se at 2.65 Å and 1 Mg at 2.89 Å.", "That near the conduction-band bottom, and at so high a charge, (−1/−2) may not lie in the gap at all, given the error of the correction for the cell's size.", "The charge −1 is stable by only 0.10 eV, which is within this method's error, so it may not be stable at all.", "The remaining notes are on the crystal's structure and ground state.", "Another structure of this formula, one from Alexandria in space group Pna2_1, lies 8 meV per atom below the crystal."]}, "run_times": {"this_property": ["Our DFT code, r²SCAN DFPT permittivity and Born charges with their ground state (4 atoms, 196 k-points, further k-points of its own for the field's response): 39 s on 4 vCPUs (AMD EPYC).", "Our DFT code, RPA@r²SCAN dielectric matrix at one q-point with its ground state (4 atoms, 4 k-points, 869 empty bands, 150 eV screening cutoff): 8 s on 4 vCPUs (AMD EPYC).", "Our DFT code, DD-RSH-CAM single point (4 atoms, 108 k-points): 13 s on 16 vCPUs (AMD EPYC).", "Our DFT code, r²SCAN single point, 2 runs (4 atoms): 5 s (108 k-points) and 8 s (500 k-points) on 4 vCPUs (AMD EPYC).", "Our DFT code, r²SCAN single point with band energies, 2 runs (4 atoms, 108 k-points): 4 s (bands at 3 k-points) and 6 s (bands at 68 k-points) on 4 vCPUs (AMD EPYC).", "Our DFT code, HSE06 single point (4 atoms, 108 k-points): 12 s on 16 vCPUs (AMD EPYC).", "Our DFT code, r²SCAN single point with band energies (4 atoms, 196 k-points, bands at 4 k-points): 4 s on 4 vCPUs (AMD EPYC).", "Our DFT code, r²SCAN DFPT Γ-point phonons, permittivity and Born charges with their ground state (4 atoms, 196 k-points, further k-points of its own for the field's response): 30 s on 4 vCPUs (AMD EPYC).", "pydefect, finite-size charge corrections, 23 runs: 2 to 4 s each on 4 vCPUs (AMD EPYC), summing to 64 s.", "Its runs, timed or not, include those on the perfect crystal, and the semilocal search for the defect's structures."]}}